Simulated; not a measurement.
{"formula": "SnS2", "space_group": "P-3m1", "property": "point defect", "of": {"defect": "Al on Sn's site"}, "method": {"name": "HSE06 supercell at one k-point, with the atoms relaxed from where r²SCAN+rVV10 left them after a search in PBEsol, and corrected for its size, with r²SCAN+rVV10's changes of energy in a larger supercell of 108 atoms", "program": "VASP 6.6.1, with our DFT code for the band gap and the permittivities, and pydefect 0.10.1 for the correction", "known_error": "Only two deep acceptors' levels were checked, which were 0.06 and 0.13 eV deeper than measured; it binds localised holes less deeply than our study in r²SCAN, by up to 2 eV in the widest gaps; those tests had no larger supercell and no relaxation in the hybrid."}, "notes": ["Charges from +1 to −1 were calculated, in a supercell of 54 atoms whose images lie 11.0 Å apart. There, at one mean-value k-point, away from Γ, VASP relaxed ten defect structures with PBEsol, and then, with r²SCAN+rVV10, the best at each charge that the defect held. A relaxation stops, often at its first step in the second functional, once it is predicted to gain under 4 meV more in the first or 8 meV in the second, and that gain is counted. One that runs out of steps may have up to 50 meV left. The size correction (after Kumagai and Oba) uses a static permittivity of 5.6 to 17.0 by axis.", "This Al has no valence electron left to give once the defect's charge is −1, so at +1 the further holes are on the host's atoms, some of which may have formed a new bond. Only the nearest neighbours are listed, so longer bonds may be left out.", "The remaining notes are on the crystal's structure and ground state.", "The gap in r²SCAN+rVV10 is typically 20 to 30% too narrow, by our tests."], "values": {"host_band_gap_eV": 2.4, "stable_charges": [1, -1], "transition_levels": [{"charges": "+1/-1", "above_valence_band_eV": 0.89, "below_conduction_band_eV": 1.51}]}, "structure": {"cell": {"a": 3.661, "c": 5.965}, "sites": [["Sn", "1a", 0, 0, 0], ["S", "2d", "1/3", "2/3", 0.2455]], "relaxed_in": "r²SCAN+rVV10", "starting_structure": "a calculated one from the Materials Project"}, "ground_state": {"method": "r²SCAN+rVV10", "program": "our DFT code", "energy_above_hull_meV_per_atom": 0, "magnetic_order": "none"}, "notes_on_the_results": {"notes": ["VASP then relaxed the perfect cell and four of the defect's structures in HSE06, on the same lattice but without dispersion forces. The perfect cell's atoms moved by up to 0.02 Å, which gained 0.11 eV, and the defect's structures were given the same moves beforehand. The valence-band top is the perfect cell's highest level, moved by r²SCAN's step from its k-point to the true top. The gap of 2.40 eV is HSE06's by our DFT code on r²SCAN's structure, plus the 0.08 eV by which relaxing widened it at the cell's k-point. These values leave out spin–orbit coupling, which hardly changes the ground state's gap.", "With r²SCAN+rVV10, VASP also relaxed the states that are stable or nearly so in a larger supercell, of 108 atoms whose images lie 14.0 Å apart, and corrected them likewise. That changed their energies by −0.10 eV at +1, +0.05 eV at 0 and −0.06 eV at −1. HSE06 wasn't run in that cell, and its energies at those charges are given the same changes.", "As the Fermi level rises through the gap, the defect's charge goes from +1 to −1. (+1/−1) lies 0.89 eV above the valence-band top and 1.51 eV below the conduction-band bottom. It takes more than one electron at once (negative U), and there the charge 0 lies 0.42 eV higher.", "Counting from the valence-band top, the study from r²SCAN+rVV10's energies, in HSE06's gap of 2.32 eV on r²SCAN's structure, has (+1/−1) at 0.79 eV. Not all of that study's levels are settled.", "At a charge of −1, it has 6 S at 2.45 to 2.48 Å, where Sn had 6 S at 2.56 Å. At a charge of +1, it has 6 S at 2.35 to 2.50 Å, where Sn had 6 S at 2.56 Å, and 2 S atoms have moved 0.8 Å off their sites.", "The defect's own relaxation in HSE06 gained 0.01 eV at +1, 0.01 eV at 0 and 0.00 eV at −1.", "The following capture's numbers are only for information, and aren't settled, since one of its two states isn't counted as stable. At a charge of 0 the defect can capture an electron from the conduction-band bottom, which frees 1.93 eV. The atoms then move, by 3.4 amu^½ Å in mass-weighted distance, and give 0.78 eV to phonons, so the emission peaks at 1.15 eV. Of that relaxation, 0.15 eV is the correction for the cell's size, mostly for the ions' polarisation beyond it. The motion and its forces are only those within the cell. By the forces that set off that motion, the phonons' mean energy is 31 meV, and so the Huang–Rhys factor is 25. That makes the band 0.37 eV wide at half its height in the cold, and 0.50 eV at 300 K. The two states' parabolas cross 0.42 eV up, which is the classical barrier to capture without light. Any error in HSE06's gap passes into these energies. This capture is at the level (0/−1), 0.47 eV above the valence-band top and 1.93 eV below the conduction-band bottom. That isn't among the levels above, since the state at a charge of 0 misses being stable by 0.42 eV where it comes nearest. In that state, with one unpaired electron and 87% of the atoms' spin on two S, it has 6 S at 2.38 to 2.52 Å, where Sn had 6 S at 2.56 Å."]}, "run_times": {"this_property": ["Our DFT code, r²SCAN single point, 2 runs (3 atoms): 4 s (196 k-points) and 5 s (700 k-points) on 4 vCPUs (AMD EPYC).", "Our DFT code, r²SCAN single point with band energies, 4 runs (3 atoms): from 3 s (196 k-points, bands at 32 k-points) to 4 s (288 k-points, bands at 4 k-points) on 4 vCPUs (AMD EPYC), summing to 15 s.", "Our DFT code, HSE06 single point with band energies (3 atoms, 196 k-points, bands at 6 k-points): 25 s on 16 vCPUs (AMD EPYC).", "Our DFT code, r²SCAN DFPT Γ-point phonons, permittivity and Born charges with their ground state (3 atoms, 243 k-points, 243-point k-mesh for the density and further k-points of its own for the field's response): 14 s on 4 vCPUs (AMD EPYC).", "pydefect, finite-size charge corrections, 21 runs: 2 to 3 s each on 4 vCPUs (AMD EPYC), summing to 51 s.", "Its runs, timed or not, include those on the perfect crystal, and the semilocal search for the defect's structures."]}}